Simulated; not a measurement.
{"formula": "SrZnV2O7", "space_group": "P2_1/c", "property": "relaxed structure and formation energy", "method": {"name": "r²SCAN", "program": "dft", "known_error": "On oxides and halides in our tests, it missed measured formation enthalpies by 0.07 eV per atom and volumes by 1% on average. Its competing phases and elements may have used any of our builds. Put on one zero, their energies agreed within 0.13 meV per atom in nine of ten, but about one magnetic run in fifty ended in another state."}, "notes": ["A learned potential took the relaxation's first steps, and DFT finished it. No distortion of lower symmetry was looked for, except any that an order of spins or orbitals brings, so the crystal may be unstable against one.", "The hull is built from a list of measured and predicted phases of these elements, in the same method. Most of those were relaxed by a learned potential and then loosely by DFT, which in a few left the potential's cell as it was.", "In our tests the cohesive energies of 22 transition metals missed by 0.4 eV per atom on average, and a compound carries its elements' errors in proportion.", "A label such as V1 counts that element's sites, in the structure's order.", "The formation energy is relative to fcc Sr (ferromagnetic in r²SCAN, unlike the real metal; the moments lower that metal by about 8 meV per Sr atom), hcp Zn, bcc V and O₂ molecules.", "Our list of phases has no other structure of this formula, so none was compared.", "In our tests on thirteen oxides of pentavalent V, the gap in r²SCAN was from 13% narrower than the measured one to 30% wider, and more often wider."], "structure": {"cell": {"a": 7.443, "b": 6.67, "c": 13.38, "beta": 117.52}, "sites": [["Sr", "4e", 0.2281, 0.1494, 0.4766], ["Zn", "4e", 0.2093, 0.1088, 0.7329], ["V", "4e", 0.2177, 0.6553, 0.4614], ["V", "4e", 0.3059, 0.5895, 0.7204], ["O", "4e", 0.0168, 0.6789, 0.9202], ["O", "4e", 0.1696, 0.6978, 0.1938], ["O", "4e", 0.2004, 0.0278, 0.8703], ["O", "4e", 0.2283, 0.0872, 0.2819], ["O", "4e", 0.2541, 0.5068, 0.5805], ["O", "4e", 0.4146, 0.698, 0.9927], ["O", "4e", 0.4416, 0.132, 0.6999]], "relaxed_in": "r²SCAN", "before_relaxation": {"source": "a calculated one from the Materials Project", "space_group": "P2_1/c", "cell": {"a": 7.597, "b": 6.773, "c": 13.624, "beta": 117.63}, "sites": [["Sr", "4e", 0.2312, 0.1494, 0.4763], ["Zn", "4e", 0.2104, 0.1078, 0.7329], ["V", "4e", 0.2174, 0.6562, 0.4615], ["V", "4e", 0.306, 0.5887, 0.7204], ["O", "4e", 0.0177, 0.6761, 0.92], ["O", "4e", 0.1699, 0.6976, 0.1942], ["O", "4e", 0.2025, 0.0285, 0.871], ["O", "4e", 0.2284, 0.0891, 0.2819], ["O", "4e", 0.2525, 0.5067, 0.5802], ["O", "4e", 0.4151, 0.696, 0.9944], ["O", "4e", 0.4411, 0.131, 0.6994]]}}, "values": {"formation_energy_eV_per_atom": -2.643, "energy_above_hull_meV_per_atom": 0, "cohesive_energy_eV_per_atom": 5.6, "band_gap_eV": 3.2, "gap_is_direct": false, "least_direct_gap_eV": 3.21, "density_g_per_cm3": 4.14, "volume_Å3_per_atom": 13.39, "magnetic_order": "none", "dimensions_of_bonding": 3, "is_polar": false, "nearest_neighbours_Å": {"V–O": 1.65, "Zn–O": 1.95, "Sr–O": 2.52}, "neighbours": {"Sr": "9 O at 2.52 to 2.80 Å", "Zn": "5 O at 1.95 to 2.12 Å [distorted ZnO₅ trigonal bipyramid]", "V1 and V2": "4 O at 1.65 to 1.81 Å [VO₄ tetrahedron, angles 100 to 118°]", "O1": "1 V at 1.73 Å, 1 Zn at 2.02 Å (V–O–Zn 132°) and 2 Sr at 2.60 and 2.76 Å", "O2, O3, O4 and O7": "1 V at 1.68 to 1.70 Å, 1 Zn at 1.95 to 2.12 Å (V–O–Zn 121 to 149°) and 1 Sr at 2.54 to 2.80 Å", "O5": "2 V at 1.79 and 1.81 Å (129° apart) and 1 Sr at 2.72 Å", "O6": "1 V at 1.65 Å and 2 Sr at 2.52 and 2.66 Å"}, "shortest_distances_of_other_pairs_Å": {"V–V": 3.25, "Sr–V": 3.3, "Zn–V": 3.31, "Sr–Zn": 3.51}, "lowest_mixture_of_other_formulas": [{"formula": "Sr2V2O7", "space_group": "P-1", "share_of_atoms": 0.5, "formation_energy_eV_per_atom": -3.033, "structure_is_from": "the Materials Project"}, {"formula": "Zn2V2O7", "space_group": "C2/c", "share_of_atoms": 0.5, "formation_energy_eV_per_atom": -2.244, "structure_is_from": "the Materials Project"}], "energy_above_that_mixture_meV_per_atom": -4}, "notes_on_the_results": {"notes": ["Through its 9 O, Sr shares edges with 2 Sr, 3 Zn and 2 V, and corners with 6 V. Through its 5 O, Zn shares edges with 3 Sr, and corners with 5 V. Through its 4 O, V1 shares edges with 2 Sr, and corners with 2 Sr, 2 Zn and 1 V (V–O–V 129°). Through its 4 O, V2 shares corners with 4 Sr, 3 Zn and 1 V (V–O–V 129°).", "The relaxed crystal is itself among the listed phases, one from the Materials Project, and the Materials Project or the COD lists a sample in its space group.", "No moments survive from a start with parallel spins.", "The band gap is indirect, from a point near k = (0.5, 0.16, 0) to the zone-boundary point k = (0.5, 0, 0). At their nearest, the two edges' k-points lie 0.15 Å⁻¹ apart. The least direct gap lies at a point near k = (0.5, 0.08, 0). Here k is in the reciprocal axes of the conventional cell."]}, "run_times": {"relaxation_and_ground_state": ["The learned potential PET-OMat, first guess at the structure, which DFT may not use (44 atoms): 11 s on 4 vCPUs (AMD EPYC).", "r²SCAN single point, 2 runs (44 atoms): 15 s (18 k-points, spin-polarised) and 21 s (72 k-points) on 16 vCPUs (AMD EPYC).", "r²SCAN relaxation (44 atoms, 18 k-points, 7 steps): 18 s on 16 vCPUs (AMD EPYC).", "r²SCAN single point with band energies, 3 runs (44 atoms, 18 k-points): from 9 s (bands at 17 k-points) to 37 s (bands at 68 k-points) on 16 vCPUs (AMD EPYC), summing to 61 s.", "Together these used 31 vCPU-minutes."]}}